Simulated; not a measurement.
{"formula": "CsZn2UCl8", "space_group": "R-3", "property": "magnetic ground state among collinear orders", "method": {"name": "r²SCAN+U (U = 1 eV on uranium)", "program": "dft", "known_error": "On oxides and halides of Ce and uranium we have tested it on only two measured magnets, which are too few to give its error."}, "notes": ["The moments are spins alone, and a site's is that within a sphere whose radius is about 0.4 of its atom's shortest bond.", "The values with spin–orbit coupling rest on a further run, with no atom moved and the spins started along c. All the others leave it out. A small change in an actinide's spin doesn't show that the coupling matters little.", "The moments on uranium are the spins alone, without the orbital moment, which opposes the spin and is usually as large or larger. The real moments on uranium, and their order, may be quite different, or they may vanish.", "In our tests on UO₂, CeO₂ and CeF₃, the gap in r²SCAN+U was about 1 to 3 eV too narrow (against the measured gaps in Chen and Kaltsoyannis, J. Phys. Chem. C 126, 11426, 2022; Lukens et al., Chemical Science, 2023; and Itoh et al., Journal of Luminescence, 2009).", "With spin–orbit coupling a gap in r²SCAN+U is usually too narrow, so it needn't be nearer the real one than the gap without."], "caution": "Some of these results are doubtful; see the notes after them.", "structure": {"cell": {"a": 6.528, "c": 28.701}, "sites": [["Cs", "3a", 0, 0, 0], ["Zn", "6c", 0, 0, 0.2533], ["U", "3b", 0, 0, 0.5], ["Cl", "6c", 0, 0, 0.3294], ["Cl", "18f", -0.0007, 0.3464, 0.4435]], "relaxed_in": "r²SCAN+U (U = 1 eV on uranium)", "starting_structure": "a calculated one from the Alexandria database"}, "values": {"magnetic_order": "ferromagnetic", "kind_of_order_is_decided_in_this_method": false, "net_moment_μB_per_formula_unit": 3.0, "magnetisation_T": 0.099, "site_moments_μB": {"U": 2.73}, "with_spin_orbit": {"sizes_of_spin_moments_μB": {"U": 2.62}, "net_spin_moment_μB_per_formula_unit": 2.9}, "without_it_on_the_same_k_points": {"sizes_of_spin_moments_μB": {"U": 2.73}, "net_spin_moment_μB_per_formula_unit": 3.0}, "list_of_orders": [{"order": "parallel spins", "energy_meV_per_magnetic_atom": 0}, {"order": "spins opposed in none of the U–U pairs at 6.53 Å and all at 10.28 Å", "energy_meV_per_magnetic_atom": 0.1}, {"order": "spins opposed in 2/3 of the U–U pairs at 6.53 Å and 1/3 at 10.28 Å", "energy_meV_per_magnetic_atom": 0.1}, {"order": "spins opposed in 2/3 of the U–U pairs at 6.53 Å and 2/3 at 10.28 Å", "energy_meV_per_magnetic_atom": 0.1}]}, "ground_state": {"method": "r²SCAN+U", "program": "dft", "energy_above_hull_meV_per_atom": 40}, "notes_on_the_results": {"notes": ["By their coarse meshes of k-points, the list's energies can be several meV off.", "The lowest orders that were compared lie within 1 meV per magnetic atom of each other, so in this method the crystal would order only below about 10 K, if at all, unless other pairs of spins couple more strongly.", "The magnetic order is undecided, since the lowest states are too close to rank with confidence. One of them has opposed spins and no net moment, and the values are for another.", "This is the lowest state found from eight collinear starts. The list's distances and energies, per U, are from rougher runs with fewer k-points, on the structure relaxed from parallel spins. With the full k-points, and relaxed only where that promised a gain, the best other state lies within 0.1 meV per U of it. In the rougher runs, an opposed order at +0.1 meV per U has a gap in r²SCAN+U that is 0.10 eV wider than parallel spins'. The list leaves out the state without moments, which lies at +2752.", "The electrons with a U may settle in several states, and this is the lowest that a search found in this cell."]}}